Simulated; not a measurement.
{"material": "P4/mbm YB₄(100) on I4/mcm CuAl₂(110)", "family": "joints between two conductors", "design": {"substrate": "CuAl2", "film": "YB4", "fit": 1}, "method": "One abrupt interface between two stoichiometric slabs in vacuum, at 0 K, with the film strained to the substrate. Indices are on the axes of each space group's standard setting. Each crystal was relaxed beforehand in r²SCAN+rVV10 in VASP. The learned potential PET-MAD ranked its faces and endings, and with D3 chose the arrangement, and but for magnetic metals and some other magnets set the film's thinning and inner displacements and each slab's far face, which DFT holds as they are. r²SCAN+rVV10 in our DFT code (PAW, 480 eV, dipole correction) relaxed up to 6 Å on each side of the interface, and the same atoms of each slab alone, for up to three pairs of endings. The values are those of the pair with the highest work of separation less the cost of its two cuts, which is the potential's less what the bare slabs gain in DFT.", "check_against_measurements": {"summary": "The works were compared with published values for 30 pairs. The 6 pairs of solid elements, whose values rest on estimated surface energies, were 0.27 J/m² off (root mean square), but the 24 of a metal on a carbide, nitride or boride, mostly measured as liquid drops and then raised by 28% (the median by which the solid metals' calculated surface energies exceed their liquids' measured surface tensions), were 1.3 J/m² too high on average, and their differences hardly beat predicting none (1.15 against 1.26 J/m²). The work functions of 41 faces, nearly all of elements, were 0.31 eV off, and 0.11 eV too low on average. Works between other compounds, and the distance, are unchecked. About a fifth of the library was added after this comparison: most of its magnets, ordered alloys and semimetals, every crystal of over 24 atoms, and those with Pr, Nd or a noble gas.", "properties": {"work of separation": {"bar": "missed, with an error in a change of 1.18 J/m², against a bar of 0.45 and 1.44 for predicting no change", "least_change_taken_as_resolved": "1.45 J/m²"}, "contact potential": {"bar": "missed, with an error in a change of 0.41 eV, against a bar of 0.30 and 0.82 for predicting no change", "least_change_taken_as_resolved": "0.45 eV"}}}, "warnings": ["Nothing tests how far the two crystals would react in time, or whether this interface could be grown. Other faces, endings or oxygen contents can give very different values."], "substrate": {"formula": "CuAl2", "space_group": "I4/mcm", "lattice_lengths_A": [5.99, 5.99, 4.791], "face": "(110)", "cells_in_the_ending": 1, "outer_planes_before_relaxing": "Al, Cu₂ at 0.8 Å, Al at 1.5 Å, Al₂ at 2.9 Å", "on_the_relaxed_bare_face": "each element's outermost atom lies at a depth of 0.0 Å for Al and 0.6 Å for Cu", "bare_work_function_eV": 4.4}, "film": {"formula": "YB4", "space_group": "P4/mbm", "lattice_lengths_A": [7.096, 7.096, 4.013], "face": "(100)", "cells_in_the_ending": 1, "outer_planes_before_relaxing": "YB, B at 0.7 Å, B₃ at 1.2 Å, B at 1.6 Å", "on_the_relaxed_bare_face": "each element's outermost atom lies at a depth of 0.0 Å for B and 0.1 Å for Y", "note": "The lattice lengths are the unstrained crystal's, and the bare levels the strained film's.", "bare_work_function_eV": 3.71}, "fit": "2 cells of YB₄(100) on 3 of CuAl₂(110), with [01-1] along [1-13], in 60.9 Å² and 134 atoms; the film is strained by +4.5% and +2.3% in the plane and −1.2% along its normal", "values": {"work_of_separation_J_per_m2": 2.5, "shortest_distance_across_A": 2.12, "contact_potential_eV": -0.69}, "standard_errors": {}, "definitions": {"work_of_separation_J_per_m2": "The energy to part the interface into two relaxed slabs, with the film still strained.", "shortest_distance_across_A": "The shortest distance between an atom of the substrate and one of the film.", "contact_potential_eV": "The film's work function less the substrate's, on the bare faces that join."}, "search": ["the learned potential PET-MAD, with D3's dispersion, relaxed 32 placings of 2 pairs of endings, and has a work of separation of 2.75 J/m² for this one", "CuAl₂ ends, before relaxing and in one cell of its face, in Al, Cu₂ at 0.8 Å, Al at 1.5 Å, Al₂ at 2.9 Å", "YB₄ ends, before relaxing and in one cell of its face, in YB, B at 0.7 Å, B₃ at 1.2 Å, B at 1.6 Å"], "other_endings": ["in the same DFT with CuAl₂ ending in Al₂, Al at 1.3 Å, Cu₂ at 2.1 Å, Al at 2.9 Å, which ranks 0.16 J/m² behind: contact potential −0.78 eV and work of separation 2.37 J/m², with a bare work function of 4.49 eV for CuAl₂ and B–Al nearest across (its joined cell's furthest atom, of Al, moved 1.33 Å; less sure, for a rearranged joined cell)"], "bonding": "shortest distance across 2.12 Å (B–Cu, the film's atom first); contacts within 1.17 times their covalent radii and 0.7 Å of both atoms' shortest: B–Cu 4.9 per nm² at 2.12–2.46 Å, B–Al 6.6 per nm² at 2.17–2.32 Å, Y–Cu 4.9 per nm² at 2.69–3.37 Å, Y–Al 1.6 per nm² at 3.04 Å", "structure": {"cell_A": [[7.187, 4.236, 0.0], [-7.187, 4.236, 0.0], [0.0, 0.0, 40.32]], "symbols": "Al Al Al Cu Cu Al Al Al Al Cu Cu Al Al Al Al Cu Cu Al Al Al Al Cu Cu Al Al Al Al Cu Cu Al Al Al Al Cu Cu Al Al Al Al Cu Cu Al Al Al Al Cu Cu Al Al Al Al Cu Cu Al Y B B B B B B B B Y Y B B B B B B B B Y Y B B B B B B B B Y Y B B B B B B B B Y Y B B B B B B B B Y Y B B B B B B B B Y Y B B B B B B B B Y Y B B B B B B B B Y", "substrate_atoms": 54, "positions_from_the_learned_potential_A": [[-4.8, 3.5, 7.35], [2.39, 4.98, 7.35], [-0.0, 6.36, 8.6], [-3.6, 4.24, 9.48], [-5.99, 4.24, 9.48], [2.39, 6.36, 10.19], [-0.0, 7.7, 11.58], [-0.0, 5.02, 11.58], [2.4, 6.35, 12.91], [-6.0, 4.25, 13.64], [-3.58, 4.26, 13.67], [-0.02, 6.35, 14.43], [-4.76, 3.41, 15.64], [2.45, 4.93, 15.78], [-0.06, 6.36, 17.12], [1.29, 4.34, 17.97], [-1.15, 4.24, 17.92], [2.46, 6.43, 18.08], [4.79, 3.5, 7.35], [-2.4, 4.98, 7.35], [2.39, 2.12, 8.6], [5.98, 4.24, 9.48], [3.59, 4.24, 9.48], [-2.4, 6.36, 10.19], [2.39, 3.47, 11.58], [-4.79, 5.02, 11.58], [-2.4, 6.35, 12.91], [3.6, 4.22, 13.68], [5.98, 4.22, 13.67], [2.39, 2.1, 14.51], [4.86, 3.41, 15.81], [-2.43, 4.92, 15.86], [2.56, 2.18, 17.21], [-3.55, 4.27, 18.34], [-5.9, 4.31, 17.53], [-2.36, 6.28, 18.66], [-0.0, 3.5, 7.35], [-0.01, 0.75, 7.35], [-2.4, 2.12, 8.6], [1.19, 4.24, 9.48], [-1.2, 4.24, 9.48], [-0.01, 2.12, 10.19], [-2.4, 3.47, 11.58], [4.79, 5.02, 11.58], [-0.0, 2.12, 12.91], [-1.19, 4.23, 13.69], [1.2, 4.23, 13.7], [-2.4, 2.12, 14.43], [0.05, 3.52, 15.85], [-0.07, 0.81, 15.72], [-2.22, 2.15, 17.08], [6.1, 4.22, 18.11], [3.73, 4.27, 17.85], [0.2, 2.2, 18.52], [2.97, 2.96, 32.92], [0.29, 2.5, 32.97], [5.8, 3.84, 32.13], [-0.55, 1.07, 32.11], [1.14, 1.51, 31.81], [-0.99, 2.76, 31.81], [0.72, 3.25, 31.43], [1.57, 4.75, 31.18], [-0.05, 1.92, 30.53], [0.75, 7.58, 30.53], [2.5, 2.18, 29.5], [1.74, 5.08, 29.49], [-0.26, 1.56, 28.86], [6.09, 4.28, 28.51], [0.8, 5.93, 28.27], [2.94, 4.67, 28.26], [1.23, 4.2, 27.99], [0.39, 2.69, 27.66], [5.59, 3.41, 27.02], [-5.97, 4.16, 27.0], [3.01, 3.1, 26.01], [0.21, 2.35, 25.99], [5.77, 3.75, 25.35], [-0.56, 1.02, 25.03], [1.14, 1.49, 24.75], [-1.0, 2.75, 24.76], [0.7, 3.22, 24.5], [1.54, 4.73, 24.15], [-0.07, 1.89, 23.54], [0.7, 7.46, 23.53], [2.51, 2.26, 22.47], [1.73, 5.07, 22.48], [-0.26, 1.57, 21.87], [6.09, 4.29, 21.58], [0.79, 5.9, 21.22], [2.93, 4.65, 21.24], [1.23, 4.18, 20.93], [0.39, 2.65, 20.71], [5.62, 3.5, 20.06], [-5.97, 4.14, 20.21], [-0.62, 5.08, 32.92], [-3.31, 4.62, 32.97], [2.21, 5.95, 32.13], [-4.14, 3.19, 32.11], [-2.45, 3.63, 31.81], [-4.58, 4.88, 31.81], [-2.87, 5.37, 31.43], [-2.03, 6.87, 31.18], [-3.64, 4.04, 30.53], [4.34, 5.47, 30.53], [-1.09, 4.3, 29.5], [-1.85, 7.2, 29.49], [-3.85, 3.67, 28.86], [2.5, 6.4, 28.51], [4.39, 3.81, 28.27], [-0.66, 6.79, 28.26], [-2.36, 6.32, 27.99], [-3.21, 4.81, 27.66], [2.0, 5.52, 27.02], [-2.38, 2.04, 27.0], [-0.59, 5.21, 26.01], [-3.39, 4.47, 25.99], [2.18, 5.87, 25.35], [-4.15, 3.14, 25.01], [-2.45, 3.61, 24.75], [-4.59, 4.87, 24.74], [-2.89, 5.34, 24.49], [-2.05, 6.85, 24.17], [-3.65, 4.02, 23.5], [4.29, 5.36, 23.52], [-1.05, 4.32, 22.45], [-1.87, 7.18, 22.5], [-3.8, 3.7, 21.79], [2.5, 6.38, 21.51], [4.39, 3.82, 21.27], [-0.65, 6.79, 21.26], [-2.35, 6.35, 20.97], [-3.18, 4.84, 20.6], [2.0, 5.48, 20.0], [-2.38, 2.04, 20.13]], "relaxed_positions_A": [[-4.8, 3.5, 7.35], [2.39, 4.98, 7.35], [-0.0, 6.36, 8.6], [-3.6, 4.24, 9.48], [-5.99, 4.24, 9.48], [2.39, 6.36, 10.19], [-0.0, 7.7, 11.58], [-0.0, 5.02, 11.58], [2.4, 6.35, 12.91], [-5.99, 4.25, 13.64], [-3.58, 4.26, 13.7], [-0.02, 6.35, 14.47], [-4.78, 3.49, 15.69], [2.44, 4.97, 15.8], [-0.07, 6.36, 17.15], [1.27, 4.34, 17.97], [-1.16, 4.22, 17.95], [2.43, 6.42, 18.18], [4.79, 3.5, 7.35], [-2.4, 4.98, 7.35], [2.39, 2.12, 8.6], [5.98, 4.24, 9.48], [3.59, 4.24, 9.48], [-2.4, 6.36, 10.19], [2.39, 3.47, 11.58], [-4.79, 5.02, 11.58], [-2.4, 6.35, 12.91], [3.6, 4.23, 13.7], [5.99, 4.23, 13.69], [2.41, 2.12, 14.51], [4.85, 3.45, 15.85], [-2.41, 4.94, 15.89], [2.53, 2.16, 17.24], [-3.56, 4.26, 18.37], [-5.93, 4.31, 17.62], [-2.37, 6.27, 18.7], [-0.0, 3.5, 7.35], [-0.01, 0.75, 7.35], [-2.4, 2.12, 8.6], [1.19, 4.24, 9.48], [-1.2, 4.24, 9.48], [-0.01, 2.12, 10.19], [-2.4, 3.47, 11.58], [4.79, 5.02, 11.58], [0.0, 2.12, 12.91], [-1.19, 4.24, 13.69], [1.2, 4.23, 13.72], [-2.38, 2.13, 14.46], [0.03, 3.54, 15.85], [-0.02, 0.77, 15.75], [-2.25, 2.13, 17.15], [6.07, 4.21, 18.18], [3.69, 4.26, 17.9], [0.2, 2.21, 18.6], [2.96, 2.95, 33.01], [0.27, 2.48, 33.06], [5.79, 3.82, 32.22], [-0.56, 1.05, 32.2], [1.13, 1.49, 31.9], [-1.0, 2.74, 31.9], [0.71, 3.23, 31.51], [1.56, 4.73, 31.27], [-0.06, 1.9, 30.61], [0.74, 7.57, 30.62], [2.49, 2.17, 29.59], [1.73, 5.06, 29.58], [-0.27, 1.54, 28.94], [6.08, 4.27, 28.6], [0.78, 5.91, 28.36], [2.93, 4.66, 28.35], [1.22, 4.18, 28.08], [0.37, 2.67, 27.75], [5.58, 3.39, 27.11], [-5.98, 4.14, 27.09], [3.0, 3.08, 26.1], [0.19, 2.33, 26.08], [5.76, 3.73, 25.43], [-0.57, 1.0, 25.11], [1.13, 1.49, 24.83], [-1.01, 2.74, 24.84], [0.68, 3.21, 24.57], [1.52, 4.73, 24.23], [-0.1, 1.86, 23.61], [0.7, 7.47, 23.62], [2.51, 2.23, 22.56], [1.71, 5.04, 22.56], [-0.3, 1.53, 21.95], [6.07, 4.26, 21.63], [0.78, 5.87, 21.28], [2.91, 4.62, 21.31], [1.21, 4.14, 21.02], [0.38, 2.63, 20.81], [5.6, 3.48, 20.11], [-5.99, 4.13, 20.31], [-0.64, 5.06, 33.01], [-3.32, 4.6, 33.06], [2.2, 5.94, 32.22], [-4.15, 3.17, 32.2], [-2.47, 3.61, 31.9], [-4.6, 4.86, 31.9], [-2.89, 5.35, 31.51], [-2.04, 6.85, 31.27], [-3.66, 4.02, 30.61], [4.33, 5.45, 30.62], [-1.11, 4.28, 29.59], [-1.87, 7.18, 29.58], [-3.86, 3.66, 28.94], [2.48, 6.38, 28.6], [4.38, 3.79, 28.36], [-0.67, 6.77, 28.35], [-2.37, 6.3, 28.08], [-3.22, 4.79, 27.75], [1.99, 5.51, 27.11], [-2.39, 2.02, 27.09], [-0.6, 5.2, 26.1], [-3.4, 4.45, 26.08], [2.17, 5.85, 25.43], [-4.17, 3.12, 25.09], [-2.46, 3.61, 24.83], [-4.6, 4.85, 24.82], [-2.91, 5.32, 24.56], [-2.07, 6.83, 24.24], [-3.66, 3.99, 23.57], [4.3, 5.38, 23.6], [-1.06, 4.32, 22.55], [-1.89, 7.15, 22.56], [-3.82, 3.65, 21.87], [2.48, 6.35, 21.57], [4.37, 3.79, 21.34], [-0.67, 6.77, 21.32], [-2.37, 6.31, 21.02], [-3.21, 4.81, 20.69], [1.98, 5.42, 20.06], [-2.39, 2.01, 20.18]], "largest_force_eV_per_A": 0.042}, "run_times": ["structure search with the learned potential PET-MAD and D3 (134 atoms): 415 s on 16 vCPUs (AMD EPYC).", "r²SCAN+rVV10 relaxation of a slab in our DFT code, 5 runs (54 to 134 atoms): 29 to 167 s each on 16 vCPUs (AMD EPYC, Intel Xeon).", "r²SCAN+rVV10 single point of a slab in our DFT code, 5 runs (54 to 134 atoms): 54 to 314 s each on 16 vCPUs (AMD EPYC, Intel Xeon)."]}